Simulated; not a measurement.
{"material": "amorphous Nd₀.₇Ca₀.₃O₁.₃₅ on GaN", "family": "amorphous insulators on GaN and silicon carbide", "design": {"channel": "GaN", "host": "Nd", "guest": "Ca", "share": 0.3, "nitrogen": 0}, "what": "one periodic stack of amorphous Nd₀.₇Ca₀.₃O₁.₃₅ and GaN(0001), with two interfaces", "formula": "Ca13Ga120Nd30H18N120O67", "method": "Quenched from the melt with the learned potential PET-MAD, and partly relaxed in r²SCAN (our DFT code) with the channel's inner planes held. The barriers use this stack's line-up, HSE06 edges for the channel, and dielectric-dependent PBE0 edges for the vibrating glass. The channel is two mirrored halves, whose backs are capped with hydrogen and face each other across a gap.", "check_against_measurements": {"summary": "Barriers for holes were compared with 18 photoemission values from three groups, mostly of simple oxides on GaN. A change of insulator within one group's values was 0.63 eV off, against 1.03 eV for predicting no change, but among the metal oxides alone it was hardly better than predicting no change. Barriers for electrons failed the same check (1.6 eV off, no better than no change), and oxynitrides, the interface's own dipole and the other properties are unchecked.", "properties": {"barrier for holes": {"bar": "missed, with an error in a change of 0.63 eV, where 0.5 was allowed and predicting no change gives 1.03", "least_change_taken_as_resolved": "0.65 eV"}}, "failed": {"barrier for electrons": "an error in a change of 1.63 eV, against a bar of 0.50 and 1.60 for predicting no change"}}, "known_limit": "Against 12 measured cases on GaN and SiC, ten of this method's conduction edges were within about 0.8 eV, as often high as low. MgO's was about 3 eV too low, and that of an oxide of Al and Ti 1.5 eV too high. So a change in the barrier for electrons between insulators was no better than predicting none. Where our DFT code holds a lanthanide's 4f shell in the core, it uses pslibrary's PAW files with an added f projector. That projector was set by agreement with VASP, so a repeat in VASP isn't wholly independent.", "caveats": ["The learned potential treated Nd as La. DFT has Nd with its 4f shell in the core, so the edges leave out any 4f levels.", "By our own rule, a cell is partly crystallised if its cations' strongest Bragg peak is over half a perfect crystal's. Glassy ones have 0.15 to 0.4 of it, and some lie between.", "The hybrid's gaps of these glasses can miss those of real films by about 2 eV either way. Silica's is 9.9 eV against a measured 8.9 (Afanas'ev and Stesmans, 2000), and MgO's barriers on GaN are 2.3 eV for holes and 0.1 for electrons, against a measured 1.2 and 2.8 (Supardan and colleagues, 2019)."], "quench_ps": 13.8, "partly_crystallised": false, "strongest_bragg_peak_of_the_cations": 0.326, "barriers_ev": {"electrons": 1.678, "holes": 0.127}, "r2scan_gap_at_one_k_point_ev": 1.841, "largest_force_left_ev_angstrom": 0.088, "structure_from_learned_potential": {"lattice_angstrom": [[9.567, 5.524, 0.0], [-9.567, 5.524, 0.0], [0.0, 0.0, 49.26]], "sites_fractional": [["Ga", 0.9983, 0.4997, 0.5609], ["Ga", 0.1673, 0.8353, 0.5705], ["Ga", 0.9975, 0.9927, 0.5716], ["Ga", 0.1659, 0.3495, 0.5707], ["Ga", 0.3402, 0.6667, 0.5579], ["Ga", 0.3336, 0.1698, 0.5726], ["Ga", 0.5018, 0.4984, 0.571], ["Ga", 0.6682, 0.8358, 0.5709], ["Ga", 0.493, 0.9931, 0.5708], ["Ga", 0.6762, 0.3259, 0.5713], ["Ga", 0.8254, 0.6621, 0.5712], ["Ga", 0.8393, 0.1613, 0.5707], ["N", 0.1695, 0.6669, 0.556], ["N", 0.3303, 0.0023, 0.5572], ["N", 0.165, 0.1735, 0.5598], ["N", 0.3359, 0.4973, 0.555], ["N", 0.5033, 0.8356, 0.5549], ["N", 0.5063, 0.3311, 0.5586], ["N", 0.6636, 0.6666, 0.5569], ["N", 0.8365, 0.996, 0.5565], ["N", 0.6671, 0.1561, 0.5574], ["N", 0.8318, 0.5, 0.5561], ["N", 0.9976, 0.827, 0.5573], ["N", 0.9973, 0.333, 0.5551], ["Ga", 0.1661, 0.6688, 0.5146], ["Ga", 0.3335, 0.0014, 0.5175], ["Ga", 0.1663, 0.1666, 0.5185], ["Ga", 0.3339, 0.4956, 0.5153], ["Ga", 0.5051, 0.8382, 0.5154], ["Ga", 0.5006, 0.3322, 0.5182], ["Ga", 0.6661, 0.667, 0.5175], ["Ga", 0.8342, 0.9992, 0.5172], ["Ga", 0.6671, 0.1654, 0.5177], ["Ga", 0.8297, 0.5, 0.516], ["Ga", 0.9989, 0.8327, 0.5175], ["Ga", 0.9993, 0.3303, 0.5156], ["N", 0.0, 0.5, 0.5039], ["N", 0.1667, 0.8333, 0.5039], ["N", 0.0, 0.0, 0.5039], ["N", 0.1667, 0.3333, 0.5039], ["N", 0.3333, 0.6667, 0.5039], ["N", 0.3333, 0.1667, 0.5039], ["N", 0.5, 0.5, 0.5039], ["N", 0.6667, 0.8333, 0.5039], ["N", 0.5, 0.0, 0.5039], ["N", 0.6667, 0.3333, 0.5039], ["N", 0.8333, 0.6667, 0.5039], ["N", 0.8333, 0.1667, 0.5039], ["Ga", 0.0, 0.5, 0.4641], ["Ga", 0.1667, 0.8333, 0.4641], ["Ga", 0.0, 0.0, 0.4641], ["Ga", 0.1667, 0.3333, 0.4641], ["Ga", 0.3333, 0.6667, 0.4641], ["Ga", 0.3333, 0.1667, 0.4641], ["Ga", 0.5, 0.5, 0.4641], ["Ga", 0.6667, 0.8333, 0.4641], ["Ga", 0.5, 0.0, 0.4641], ["Ga", 0.6667, 0.3333, 0.4641], ["Ga", 0.8333, 0.6667, 0.4641], ["Ga", 0.8333, 0.1667, 0.4641], ["N", 0.1667, 0.6667, 0.4511], ["N", 0.3333, 1.0, 0.4511], ["N", 0.1667, 0.1667, 0.4511], ["N", 0.3333, 0.5, 0.4511], ["N", 0.5, 0.8333, 0.4511], ["N", 0.5, 0.3333, 0.4511], ["N", 0.6667, 0.6667, 0.4511], ["N", 0.8333, 1.0, 0.4511], ["N", 0.6667, 0.1667, 0.4511], ["N", 0.8333, 0.5, 0.4511], ["N", 0.0, 0.8333, 0.4511], ["N", 1.0, 0.3333, 0.4511], ["Ga", 0.1667, 0.6667, 0.4114], ["Ga", 0.3333, 1.0, 0.4114], ["Ga", 0.1667, 0.1667, 0.4114], ["Ga", 0.3333, 0.5, 0.4114], ["Ga", 0.5, 0.8333, 0.4114], ["Ga", 0.5, 0.3333, 0.4114], ["Ga", 0.6667, 0.6667, 0.4114], ["Ga", 0.8333, 1.0, 0.4114], ["Ga", 0.6667, 0.1667, 0.4114], ["Ga", 0.8333, 0.5, 0.4114], ["Ga", 0.0, 0.8333, 0.4114], ["Ga", 1.0, 0.3333, 0.4114], ["N", 0.0, 0.5, 0.3984], ["N", 0.1667, 0.8333, 0.3984], ["N", 0.0, 0.0, 0.3984], ["N", 0.1667, 0.3333, 0.3984], ["N", 0.3333, 0.6667, 0.3984], ["N", 0.3333, 0.1667, 0.3984], ["N", 0.5, 0.5, 0.3984], ["N", 0.6667, 0.8333, 0.3984], ["N", 0.5, 0.0, 0.3984], ["N", 0.6667, 0.3333, 0.3984], ["N", 0.8333, 0.6667, 0.3984], ["N", 0.8333, 0.1667, 0.3984], ["Ga", 0.0, 0.5, 0.3587], ["Ga", 0.1667, 0.8333, 0.3587], ["Ga", 0.0, 0.0, 0.3587], ["Ga", 0.1667, 0.3333, 0.3587], ["Ga", 0.3333, 0.6667, 0.3587], ["Ga", 0.3333, 0.1667, 0.3587], ["Ga", 0.5, 0.5, 0.3587], ["Ga", 0.6667, 0.8333, 0.3587], ["Ga", 0.5, 0.0, 0.3587], ["Ga", 0.6667, 0.3333, 0.3587], ["Ga", 0.8333, 0.6667, 0.3587], ["Ga", 0.8333, 0.1667, 0.3587], ["N", 0.1667, 0.6667, 0.3457], ["N", 0.3333, 1.0, 0.3457], ["N", 0.1667, 0.1667, 0.3457], ["N", 0.3333, 0.5, 0.3457], ["N", 0.5, 0.8333, 0.3457], ["N", 0.5, 0.3333, 0.3457], ["N", 0.6667, 0.6667, 0.3457], ["N", 0.8333, 1.0, 0.3457], ["N", 0.6667, 0.1667, 0.3457], ["N", 0.8333, 0.5, 0.3457], ["N", 0.0, 0.8333, 0.3457], ["N", 1.0, 0.3333, 0.3457], ["H", 0.3333, 1.0, 0.325], ["H", 0.1667, 0.1667, 0.325], ["H", 0.3333, 0.5, 0.325], ["H", 0.5, 0.8333, 0.325], ["H", 0.6667, 0.6667, 0.325], ["H", 0.6667, 0.1667, 0.325], ["H", 0.8333, 0.5, 0.325], ["H", 0.0, 0.8333, 0.325], ["H", 1.0, 0.3333, 0.325], ["Ga", 0.9953, 0.497, 0.0101], ["Ga", 0.1671, 0.8353, 0.0085], ["Ga", 0.0043, 0.0075, 0.9996], ["Ga", 0.1696, 0.3356, 0.9985], ["Ga", 0.3366, 0.6696, 0.9994], ["Ga", 0.3334, 0.1582, 0.9974], ["Ga", 0.4973, 0.4997, 0.9975], ["Ga", 0.6769, 0.8397, 0.9973], ["Ga", 0.5116, 0.0012, 0.9993], ["Ga", 0.6643, 0.3332, 0.9992], ["Ga", 0.8314, 0.6626, 0.999], ["Ga", 0.8341, 0.1745, 0.9989], ["N", 0.1662, 0.6663, 0.0137], ["N", 0.339, 0.9973, 0.0131], ["N", 0.1726, 0.1701, 0.0122], ["N", 0.3333, 0.5025, 0.0123], ["N", 0.5052, 0.8317, 0.0124], ["N", 0.4947, 0.3307, 0.0117], ["N", 0.6674, 0.6668, 0.0114], ["N", 0.8376, 0.0074, 0.0123], ["N", 0.6686, 0.1705, 0.0136], ["N", 0.8304, 0.5, 0.0145], ["N", 0.9985, 0.8343, 0.0127], ["N", 0.0043, 0.3345, 0.014], ["Ga", 0.1692, 0.6669, 0.0549], ["Ga", 0.3376, 0.0036, 0.0534], ["Ga", 0.1683, 0.1675, 0.052], ["Ga", 0.3338, 0.4998, 0.052], ["Ga", 0.5018, 0.8335, 0.0521], ["Ga", 0.4988, 0.3334, 0.0516], ["Ga", 0.6653, 0.6666, 0.0516], ["Ga", 0.833, 0.0005, 0.0521], ["Ga", 0.6674, 0.1676, 0.0526], ["Ga", 0.8294, 0.4997, 0.0541], ["Ga", 0.9969, 0.8335, 0.0535], ["Ga", 0.0005, 0.3296, 0.0539], ["N", 0.0, 0.5, 0.0657], ["N", 0.1667, 0.8333, 0.0657], ["N", 0.0, 0.0, 0.0657], ["N", 0.1667, 0.3333, 0.0657], ["N", 0.3333, 0.6667, 0.0657], ["N", 0.3333, 0.1667, 0.0657], ["N", 0.5, 0.5, 0.0657], ["N", 0.6667, 0.8333, 0.0657], ["N", 0.5, 0.0, 0.0657], ["N", 0.6667, 0.3333, 0.0657], ["N", 0.8333, 0.6667, 0.0657], ["N", 0.8333, 0.1667, 0.0657], ["Ga", 0.0, 0.5, 0.1054], ["Ga", 0.1667, 0.8333, 0.1054], ["Ga", 0.0, 0.0, 0.1054], ["Ga", 0.1667, 0.3333, 0.1054], ["Ga", 0.3333, 0.6667, 0.1054], ["Ga", 0.3333, 0.1667, 0.1054], ["Ga", 0.5, 0.5, 0.1054], ["Ga", 0.6667, 0.8333, 0.1054], ["Ga", 0.5, 0.0, 0.1054], ["Ga", 0.6667, 0.3333, 0.1054], ["Ga", 0.8333, 0.6667, 0.1054], ["Ga", 0.8333, 0.1667, 0.1054], ["N", 0.1667, 0.6667, 0.1184], ["N", 0.3333, 1.0, 0.1184], ["N", 0.1667, 0.1667, 0.1184], ["N", 0.3333, 0.5, 0.1184], ["N", 0.5, 0.8333, 0.1184], ["N", 0.5, 0.3333, 0.1184], ["N", 0.6667, 0.6667, 0.1184], ["N", 0.8333, 1.0, 0.1184], ["N", 0.6667, 0.1667, 0.1184], ["N", 0.8333, 0.5, 0.1184], ["N", 0.0, 0.8333, 0.1184], ["N", 1.0, 0.3333, 0.1184], ["Ga", 0.1667, 0.6667, 0.1582], ["Ga", 0.3333, 1.0, 0.1582], ["Ga", 0.1667, 0.1667, 0.1582], ["Ga", 0.3333, 0.5, 0.1582], ["Ga", 0.5, 0.8333, 0.1582], ["Ga", 0.5, 0.3333, 0.1582], ["Ga", 0.6667, 0.6667, 0.1582], ["Ga", 0.8333, 1.0, 0.1582], ["Ga", 0.6667, 0.1667, 0.1582], ["Ga", 0.8333, 0.5, 0.1582], ["Ga", 0.0, 0.8333, 0.1582], ["Ga", 1.0, 0.3333, 0.1582], ["N", 0.0, 0.5, 0.1712], ["N", 0.1667, 0.8333, 0.1712], ["N", 0.0, 0.0, 0.1712], ["N", 0.1667, 0.3333, 0.1712], ["N", 0.3333, 0.6667, 0.1712], ["N", 0.3333, 0.1667, 0.1712], ["N", 0.5, 0.5, 0.1712], ["N", 0.6667, 0.8333, 0.1712], ["N", 0.5, 0.0, 0.1712], ["N", 0.6667, 0.3333, 0.1712], ["N", 0.8333, 0.6667, 0.1712], ["N", 0.8333, 0.1667, 0.1712], ["Ga", 0.0, 0.5, 0.2109], ["Ga", 0.1667, 0.8333, 0.2109], ["Ga", 0.0, 0.0, 0.2109], ["Ga", 0.1667, 0.3333, 0.2109], ["Ga", 0.3333, 0.6667, 0.2109], ["Ga", 0.3333, 0.1667, 0.2109], ["Ga", 0.5, 0.5, 0.2109], ["Ga", 0.6667, 0.8333, 0.2109], ["Ga", 0.5, 0.0, 0.2109], ["Ga", 0.6667, 0.3333, 0.2109], ["Ga", 0.8333, 0.6667, 0.2109], ["Ga", 0.8333, 0.1667, 0.2109], ["N", 0.1667, 0.6667, 0.2239], ["N", 0.3333, 1.0, 0.2239], ["N", 0.1667, 0.1667, 0.2239], ["N", 0.3333, 0.5, 0.2239], ["N", 0.5, 0.8333, 0.2239], ["N", 0.5, 0.3333, 0.2239], ["N", 0.6667, 0.6667, 0.2239], ["N", 0.8333, 1.0, 0.2239], ["N", 0.6667, 0.1667, 0.2239], ["N", 0.8333, 0.5, 0.2239], ["N", 0.0, 0.8333, 0.2239], ["N", 1.0, 0.3333, 0.2239], ["H", 0.3333, 1.0, 0.2446], ["H", 0.1667, 0.1667, 0.2446], ["H", 0.3333, 0.5, 0.2446], ["H", 0.5, 0.8333, 0.2446], ["H", 0.6667, 0.6667, 0.2446], ["H", 0.6667, 0.1667, 0.2446], ["H", 0.8333, 0.5, 0.2446], ["H", 0.0, 0.8333, 0.2446], ["H", 1.0, 0.3333, 0.2446], ["O", 0.6772, 0.0083, 0.7083], ["Nd", 0.3435, 0.5306, 0.753], ["O", 0.0138, 0.9737, 0.6089], ["Nd", 0.0991, 0.6103, 0.6951], ["O", 0.262, 0.5354, 0.7056], ["Nd", 0.6192, 0.6756, 0.6362], ["O", 0.8366, 0.1988, 0.6641], ["O", 0.1671, 0.8017, 0.6069], ["O", 0.3148, 0.3211, 0.7631], ["O", 0.9131, 0.8981, 0.9029], ["O", 0.5528, 0.4663, 0.6642], ["O", 0.4349, 0.7161, 0.6546], ["Nd", 0.2554, 0.8023, 0.7571], ["O", 0.1158, 0.8498, 0.8598], ["O", 0.7959, 0.6368, 0.6078], ["O", 0.3024, 0.7611, 0.8306], ["Nd", 0.0898, 0.0489, 0.8699], ["Nd", 0.6706, 0.2266, 0.693], ["O", 0.8744, 0.4607, 0.8018], ["O", 0.7794, 0.6259, 0.7594], ["O", 0.0211, 0.0142, 0.9627], ["Nd", 0.7811, 0.6578, 0.7119], ["O", 0.4439, 0.0029, 0.787], ["O", 0.1728, 0.5079, 0.9035], ["O", 0.4378, 0.5764, 0.8001], ["Nd", 0.3119, 0.2843, 0.9353], ["O", 0.8242, 0.7923, 0.8132], ["O", 0.1604, 0.3459, 0.9611], ["Ca", 0.9379, 0.659, 0.8329], ["O", 0.1382, 0.1602, 0.6728], ["O", 0.5381, 0.5909, 0.7173], ["O", 0.1603, 0.4136, 0.6061], ["O", 0.4783, 0.4924, 0.6074], ["Nd", 0.4338, 0.2031, 0.7577], ["Ca", 0.9198, 0.3606, 0.6292], ["Nd", 0.9841, 0.7727, 0.6354], ["O", 0.5338, 0.0016, 0.9629], ["O", 0.3154, 0.1087, 0.9606], ["Nd", 0.2714, 0.9697, 0.8208], ["O", 0.3104, 0.8332, 0.7102], ["Ca", 0.6687, 0.0609, 0.6277], ["Nd", 0.7339, 0.7591, 0.8677], ["O", 0.8896, 0.066, 0.86], ["O", 0.8511, 0.6527, 0.9624], ["O", 0.7073, 0.8586, 0.9602], ["O", 0.327, 0.1746, 0.6106], ["Nd", 0.114, 0.5269, 0.8107], ["O", 0.4801, 0.5024, 0.96], ["Nd", 0.5149, 0.7326, 0.9343], ["Nd", 0.5139, 0.8197, 0.8097], ["Nd", 0.0057, 0.319, 0.8735], ["O", 0.4672, 0.7855, 0.7546], ["O", 0.4532, 0.8783, 0.9059], ["Nd", 0.2268, 0.7236, 0.8784], ["Nd", 0.3762, 0.3851, 0.6925], ["O", 0.0344, 0.7217, 0.7283], ["O", 0.6717, 0.3568, 0.9633], ["Ca", 0.3404, 0.9101, 0.9418], ["O", 0.1159, 0.0507, 0.807], ["O", 0.9388, 0.9234, 0.7231], ["O", 0.134, 0.7343, 0.9246], ["O", 0.4598, 0.948, 0.6066], ["Ca", 0.6368, 0.0204, 0.7534], ["O", 0.816, 0.8075, 0.6686], ["O", 0.0339, 0.534, 0.8553], ["O", 0.0962, 0.7724, 0.7958], ["O", 0.7189, 0.3164, 0.6068], ["Nd", 0.4762, 0.7729, 0.7015], ["O", 0.7288, 0.0398, 0.7947], ["Ca", 0.8882, 0.491, 0.7545], ["Nd", 0.1238, 0.1914, 0.6265], ["O", 0.0882, 0.3145, 0.8266], ["Ca", 0.656, 0.1952, 0.9378], ["Ca", 0.6569, 0.506, 0.9361], ["O", 0.1374, 0.5484, 0.7633], ["Nd", 0.0963, 0.5089, 0.9433], ["O", 0.8891, 0.1687, 0.6064], ["Ca", 0.646, 0.0242, 0.8753], ["Nd", 0.1838, 0.9828, 0.705], ["Nd", 0.5398, 0.3174, 0.8639], ["Ca", 0.3397, 0.0038, 0.6347], ["O", 0.8383, 0.4714, 0.7033], ["O", 0.7015, 0.5477, 0.8474], ["O", 0.6785, 0.2477, 0.753], ["Nd", 0.2722, 0.6632, 0.6228], ["O", 0.1627, 0.8668, 0.6657], ["O", 0.8532, 0.221, 0.9629], ["O", 0.0715, 0.5773, 0.6465], ["O", 0.1173, 0.2036, 0.9051], ["O", 0.4135, 0.2081, 0.71], ["Nd", 0.9053, 0.0909, 0.9342], ["Ca", 0.9179, 0.0645, 0.8158], ["Nd", 0.9965, 0.8292, 0.9369], ["O", 0.6562, 0.852, 0.6072], ["O", 0.5448, 0.153, 0.6547], ["Nd", 0.6455, 0.5627, 0.7996], ["O", 0.5188, 0.3136, 0.8041], ["O", 0.3118, 0.1904, 0.8509], ["Nd", 0.6849, 0.2294, 0.8046], ["O", 0.5897, 0.8263, 0.8526], ["O", 0.598, 0.1562, 0.8487], ["O", 0.3073, 0.6808, 0.9626], ["O", 0.2203, 0.9948, 0.752], ["Ca", 0.5505, 0.3385, 0.6282], ["Nd", 0.8844, 0.0311, 0.6878], ["Nd", 0.9819, 0.8664, 0.7712], ["O", 0.5125, 0.3041, 0.9107], ["O", 0.6142, 0.6449, 0.906], ["O", 0.8124, 0.2026, 0.9042], ["Ca", 0.2767, 0.2905, 0.8104]]}, "structure_after_r2scan": {"lattice_angstrom": [[9.567, 5.524, 0.0], [-9.567, 5.524, 0.0], [0.0, 0.0, 49.26]], "sites_fractional": [["Ga", 0.9968, 0.4984, 0.5624], ["Ga", 0.1651, 0.8333, 0.5722], ["Ga", 0.9974, 0.9961, 0.571], ["Ga", 0.1681, 0.3499, 0.5704], ["Ga", 0.3404, 0.6678, 0.5599], ["Ga", 0.3299, 0.168, 0.5734], ["Ga", 0.5025, 0.4985, 0.571], ["Ga", 0.6676, 0.8348, 0.5716], ["Ga", 0.4924, 0.995, 0.5714], ["Ga", 0.6718, 0.3275, 0.5718], ["Ga", 0.8255, 0.6634, 0.5725], ["Ga", 0.8371, 0.163, 0.5721], ["N", 0.1686, 0.6665, 0.5567], ["N", 0.3274, 0.0006, 0.5578], ["N", 0.165, 0.1741, 0.5592], ["N", 0.3373, 0.4996, 0.555], ["N", 0.503, 0.8367, 0.5554], ["N", 0.5021, 0.329, 0.5583], ["N", 0.6649, 0.6671, 0.557], ["N", 0.8346, 0.9981, 0.5569], ["N", 0.6667, 0.1589, 0.5578], ["N", 0.8314, 0.5011, 0.5567], ["N", 0.9977, 0.8286, 0.5579], ["N", 0.9971, 0.3325, 0.5556], ["Ga", 0.1662, 0.6687, 0.5155], ["Ga", 0.3328, 0.0011, 0.5181], ["Ga", 0.1667, 0.167, 0.5185], ["Ga", 0.3343, 0.4969, 0.5157], ["Ga", 0.5046, 0.8378, 0.516], ["Ga", 0.4999, 0.3316, 0.5184], ["Ga", 0.6665, 0.6672, 0.5178], ["Ga", 0.8337, 0.9997, 0.5177], ["Ga", 0.667, 0.1656, 0.5182], ["Ga", 0.8298, 0.5004, 0.5167], ["Ga", 0.9989, 0.8325, 0.5181], ["Ga", 0.999, 0.3304, 0.5162], ["N", 0.0, 0.5, 0.5039], ["N", 0.1667, 0.8333, 0.5039], ["N", 0.0, 0.0, 0.5039], ["N", 0.1667, 0.3333, 0.5039], ["N", 0.3333, 0.6667, 0.5039], ["N", 0.3333, 0.1667, 0.5039], ["N", 0.5, 0.5, 0.5039], ["N", 0.6667, 0.8333, 0.5039], ["N", 0.5, 0.0, 0.5039], ["N", 0.6667, 0.3333, 0.5039], ["N", 0.8333, 0.6667, 0.5039], ["N", 0.8333, 0.1667, 0.5039], ["Ga", 0.0, 0.5, 0.4641], ["Ga", 0.1667, 0.8333, 0.4641], ["Ga", 0.0, 0.0, 0.4641], ["Ga", 0.1667, 0.3333, 0.4641], ["Ga", 0.3333, 0.6667, 0.4641], ["Ga", 0.3333, 0.1667, 0.4641], ["Ga", 0.5, 0.5, 0.4641], ["Ga", 0.6667, 0.8333, 0.4641], ["Ga", 0.5, 0.0, 0.4641], ["Ga", 0.6667, 0.3333, 0.4641], ["Ga", 0.8333, 0.6667, 0.4641], ["Ga", 0.8333, 0.1667, 0.4641], ["N", 0.1667, 0.6667, 0.4511], ["N", 0.3333, 1.0, 0.4511], ["N", 0.1667, 0.1667, 0.4511], ["N", 0.3333, 0.5, 0.4511], ["N", 0.5, 0.8333, 0.4511], ["N", 0.5, 0.3333, 0.4511], ["N", 0.6667, 0.6667, 0.4511], ["N", 0.8333, 1.0, 0.4511], ["N", 0.6667, 0.1667, 0.4511], ["N", 0.8333, 0.5, 0.4511], ["N", 0.0, 0.8333, 0.4511], ["N", 1.0, 0.3333, 0.4511], ["Ga", 0.1667, 0.6667, 0.4114], ["Ga", 0.3333, 1.0, 0.4114], ["Ga", 0.1667, 0.1667, 0.4114], ["Ga", 0.3333, 0.5, 0.4114], ["Ga", 0.5, 0.8333, 0.4114], ["Ga", 0.5, 0.3333, 0.4114], ["Ga", 0.6667, 0.6667, 0.4114], ["Ga", 0.8333, 1.0, 0.4114], ["Ga", 0.6667, 0.1667, 0.4114], ["Ga", 0.8333, 0.5, 0.4114], ["Ga", 0.0, 0.8333, 0.4114], ["Ga", 1.0, 0.3333, 0.4114], ["N", 0.0, 0.5, 0.3984], ["N", 0.1667, 0.8333, 0.3984], ["N", 0.0, 0.0, 0.3984], ["N", 0.1667, 0.3333, 0.3984], ["N", 0.3333, 0.6667, 0.3984], ["N", 0.3333, 0.1667, 0.3984], ["N", 0.5, 0.5, 0.3984], ["N", 0.6667, 0.8333, 0.3984], ["N", 0.5, 0.0, 0.3984], ["N", 0.6667, 0.3333, 0.3984], ["N", 0.8333, 0.6667, 0.3984], ["N", 0.8333, 0.1667, 0.3984], ["Ga", 0.0, 0.5, 0.3587], ["Ga", 0.1667, 0.8333, 0.3587], ["Ga", 0.0, 0.0, 0.3587], ["Ga", 0.1667, 0.3333, 0.3587], ["Ga", 0.3333, 0.6667, 0.3587], ["Ga", 0.3333, 0.1667, 0.3587], ["Ga", 0.5, 0.5, 0.3587], ["Ga", 0.6667, 0.8333, 0.3587], ["Ga", 0.5, 0.0, 0.3587], ["Ga", 0.6667, 0.3333, 0.3587], ["Ga", 0.8333, 0.6667, 0.3587], ["Ga", 0.8333, 0.1667, 0.3587], ["N", 0.1667, 0.6667, 0.3457], ["N", 0.3333, 1.0, 0.3457], ["N", 0.1667, 0.1667, 0.3457], ["N", 0.3333, 0.5, 0.3457], ["N", 0.5, 0.8333, 0.3457], ["N", 0.5, 0.3333, 0.3457], ["N", 0.6667, 0.6667, 0.3457], ["N", 0.8333, 1.0, 0.3457], ["N", 0.6667, 0.1667, 0.3457], ["N", 0.8333, 0.5, 0.3457], ["N", 0.0, 0.8333, 0.3457], ["N", 1.0, 0.3333, 0.3457], ["H", 0.3333, 1.0, 0.325], ["H", 0.1667, 0.1667, 0.325], ["H", 0.3333, 0.5, 0.325], ["H", 0.5, 0.8333, 0.325], ["H", 0.6667, 0.6667, 0.325], ["H", 0.6667, 0.1667, 0.325], ["H", 0.8333, 0.5, 0.325], ["H", 0.0, 0.8333, 0.325], ["H", 1.0, 0.3333, 0.325], ["Ga", 0.9947, 0.4977, 0.0092], ["Ga", 0.1669, 0.8362, 0.0079], ["Ga", 0.0031, 0.0063, 0.9984], ["Ga", 0.1703, 0.336, 0.9982], ["Ga", 0.3364, 0.6692, 0.9988], ["Ga", 0.3319, 0.1591, 0.9971], ["Ga", 0.4964, 0.499, 0.9969], ["Ga", 0.6739, 0.8396, 0.996], ["Ga", 0.5099, 0.0029, 0.9987], ["Ga", 0.6651, 0.3339, 0.9984], ["Ga", 0.8297, 0.664, 0.9982], ["Ga", 0.8346, 0.1733, 0.9977], ["N", 0.1664, 0.6669, 0.0135], ["N", 0.3382, 0.999, 0.0132], ["N", 0.1703, 0.1692, 0.0121], ["N", 0.3338, 0.503, 0.0124], ["N", 0.504, 0.833, 0.012], ["N", 0.4956, 0.3312, 0.0115], ["N", 0.6658, 0.6676, 0.0111], ["N", 0.836, 0.0055, 0.0117], ["N", 0.6701, 0.1714, 0.0131], ["N", 0.8306, 0.5018, 0.0141], ["N", 0.9977, 0.8341, 0.0125], ["N", 0.0037, 0.335, 0.0135], ["Ga", 0.1692, 0.667, 0.0544], ["Ga", 0.3374, 0.0035, 0.0531], ["Ga", 0.1677, 0.1672, 0.0517], ["Ga", 0.334, 0.4999, 0.0518], ["Ga", 0.5019, 0.8338, 0.0516], ["Ga", 0.4988, 0.3334, 0.0512], ["Ga", 0.6649, 0.6669, 0.0511], ["Ga", 0.8326, 0.0002, 0.0514], ["Ga", 0.6677, 0.1677, 0.0521], ["Ga", 0.8294, 0.4999, 0.0536], ["Ga", 0.9966, 0.8336, 0.0529], ["Ga", 0.0004, 0.3297, 0.0533], ["N", 0.0, 0.5, 0.0657], ["N", 0.1667, 0.8333, 0.0657], ["N", 0.0, 0.0, 0.0657], ["N", 0.1667, 0.3333, 0.0657], ["N", 0.3333, 0.6667, 0.0657], ["N", 0.3333, 0.1667, 0.0657], ["N", 0.5, 0.5, 0.0657], ["N", 0.6667, 0.8333, 0.0657], ["N", 0.5, 0.0, 0.0657], ["N", 0.6667, 0.3333, 0.0657], ["N", 0.8333, 0.6667, 0.0657], ["N", 0.8333, 0.1667, 0.0657], ["Ga", 0.0, 0.5, 0.1054], ["Ga", 0.1667, 0.8333, 0.1054], ["Ga", 0.0, 0.0, 0.1054], ["Ga", 0.1667, 0.3333, 0.1054], ["Ga", 0.3333, 0.6667, 0.1054], ["Ga", 0.3333, 0.1667, 0.1054], ["Ga", 0.5, 0.5, 0.1054], ["Ga", 0.6667, 0.8333, 0.1054], ["Ga", 0.5, 0.0, 0.1054], ["Ga", 0.6667, 0.3333, 0.1054], ["Ga", 0.8333, 0.6667, 0.1054], ["Ga", 0.8333, 0.1667, 0.1054], ["N", 0.1667, 0.6667, 0.1184], ["N", 0.3333, 1.0, 0.1184], ["N", 0.1667, 0.1667, 0.1184], ["N", 0.3333, 0.5, 0.1184], ["N", 0.5, 0.8333, 0.1184], ["N", 0.5, 0.3333, 0.1184], ["N", 0.6667, 0.6667, 0.1184], ["N", 0.8333, 1.0, 0.1184], ["N", 0.6667, 0.1667, 0.1184], ["N", 0.8333, 0.5, 0.1184], ["N", 0.0, 0.8333, 0.1184], ["N", 1.0, 0.3333, 0.1184], ["Ga", 0.1667, 0.6667, 0.1582], ["Ga", 0.3333, 1.0, 0.1582], ["Ga", 0.1667, 0.1667, 0.1582], ["Ga", 0.3333, 0.5, 0.1582], ["Ga", 0.5, 0.8333, 0.1582], ["Ga", 0.5, 0.3333, 0.1582], ["Ga", 0.6667, 0.6667, 0.1582], ["Ga", 0.8333, 1.0, 0.1582], ["Ga", 0.6667, 0.1667, 0.1582], ["Ga", 0.8333, 0.5, 0.1582], ["Ga", 0.0, 0.8333, 0.1582], ["Ga", 1.0, 0.3333, 0.1582], ["N", 0.0, 0.5, 0.1712], ["N", 0.1667, 0.8333, 0.1712], ["N", 0.0, 0.0, 0.1712], ["N", 0.1667, 0.3333, 0.1712], ["N", 0.3333, 0.6667, 0.1712], ["N", 0.3333, 0.1667, 0.1712], ["N", 0.5, 0.5, 0.1712], ["N", 0.6667, 0.8333, 0.1712], ["N", 0.5, 0.0, 0.1712], ["N", 0.6667, 0.3333, 0.1712], ["N", 0.8333, 0.6667, 0.1712], ["N", 0.8333, 0.1667, 0.1712], ["Ga", 0.0, 0.5, 0.2109], ["Ga", 0.1667, 0.8333, 0.2109], ["Ga", 0.0, 0.0, 0.2109], ["Ga", 0.1667, 0.3333, 0.2109], ["Ga", 0.3333, 0.6667, 0.2109], ["Ga", 0.3333, 0.1667, 0.2109], ["Ga", 0.5, 0.5, 0.2109], ["Ga", 0.6667, 0.8333, 0.2109], ["Ga", 0.5, 0.0, 0.2109], ["Ga", 0.6667, 0.3333, 0.2109], ["Ga", 0.8333, 0.6667, 0.2109], ["Ga", 0.8333, 0.1667, 0.2109], ["N", 0.1667, 0.6667, 0.2239], ["N", 0.3333, 1.0, 0.2239], ["N", 0.1667, 0.1667, 0.2239], ["N", 0.3333, 0.5, 0.2239], ["N", 0.5, 0.8333, 0.2239], ["N", 0.5, 0.3333, 0.2239], ["N", 0.6667, 0.6667, 0.2239], ["N", 0.8333, 1.0, 0.2239], ["N", 0.6667, 0.1667, 0.2239], ["N", 0.8333, 0.5, 0.2239], ["N", 0.0, 0.8333, 0.2239], ["N", 1.0, 0.3333, 0.2239], ["H", 0.3333, 1.0, 0.2446], ["H", 0.1667, 0.1667, 0.2446], ["H", 0.3333, 0.5, 0.2446], ["H", 0.5, 0.8333, 0.2446], ["H", 0.6667, 0.6667, 0.2446], ["H", 0.6667, 0.1667, 0.2446], ["H", 0.8333, 0.5, 0.2446], ["H", 0.0, 0.8333, 0.2446], ["H", 1.0, 0.3333, 0.2446], ["O", 0.6592, 0.9898, 0.7088], ["Nd", 0.334, 0.5272, 0.7544], ["O", 0.0095, 0.9856, 0.6083], ["Nd", 0.0881, 0.6097, 0.6953], ["O", 0.2505, 0.5285, 0.7069], ["Nd", 0.5997, 0.6635, 0.6376], ["O", 0.8181, 0.1798, 0.6669], ["O", 0.1535, 0.7926, 0.6086], ["O", 0.3134, 0.319, 0.7638], ["O", 0.8861, 0.8699, 0.9019], ["O", 0.5163, 0.4545, 0.6638], ["O", 0.4326, 0.7231, 0.6545], ["Nd", 0.2403, 0.7874, 0.7578], ["O", 0.0979, 0.8323, 0.8612], ["O", 0.7983, 0.6472, 0.6092], ["O", 0.2848, 0.7452, 0.8323], ["Nd", 0.073, 0.0308, 0.8695], ["Nd", 0.6624, 0.2102, 0.6953], ["O", 0.8607, 0.4375, 0.8022], ["O", 0.7624, 0.6098, 0.7602], ["O", 0.0103, 0.0016, 0.9617], ["Nd", 0.7712, 0.6475, 0.7135], ["O", 0.419, 0.9823, 0.7883], ["O", 0.1687, 0.4944, 0.903], ["O", 0.4388, 0.5832, 0.7987], ["Nd", 0.3037, 0.2756, 0.9344], ["O", 0.8096, 0.7679, 0.8139], ["O", 0.1674, 0.3483, 0.9613], ["Ca", 0.9141, 0.634, 0.8334], ["O", 0.1064, 0.13, 0.6715], ["O", 0.5277, 0.5851, 0.7181], ["O", 0.1692, 0.4158, 0.6056], ["O", 0.4824, 0.4884, 0.607], ["Nd", 0.4115, 0.1834, 0.7582], ["Ca", 0.8848, 0.3464, 0.634], ["Nd", 0.9719, 0.8021, 0.6356], ["O", 0.5259, 0.0088, 0.9626], ["O", 0.3081, 0.1105, 0.9609], ["Nd", 0.2443, 0.9456, 0.8213], ["O", 0.2929, 0.8237, 0.7112], ["Ca", 0.6537, 0.034, 0.6308], ["Nd", 0.7105, 0.7312, 0.8677], ["O", 0.8907, 0.0646, 0.8598], ["O", 0.8404, 0.6558, 0.9615], ["O", 0.6918, 0.856, 0.9587], ["O", 0.3132, 0.1663, 0.6113], ["Nd", 0.102, 0.5177, 0.8125], ["O", 0.4764, 0.4961, 0.9596], ["Nd", 0.5019, 0.7154, 0.9331], ["Nd", 0.4923, 0.81, 0.8092], ["Nd", 0.0052, 0.3111, 0.8731], ["O", 0.4495, 0.7756, 0.7543], ["O", 0.4419, 0.8523, 0.9051], ["Nd", 0.2049, 0.7053, 0.8784], ["Nd", 0.3646, 0.3793, 0.6963], ["O", 0.0175, 0.7055, 0.7319], ["O", 0.6827, 0.3603, 0.9627], ["Ca", 0.3379, 0.8981, 0.9397], ["O", 0.0863, 0.026, 0.8076], ["O", 0.9243, 0.9009, 0.7228], ["O", 0.1234, 0.7226, 0.9253], ["O", 0.4556, 0.9532, 0.6069], ["Ca", 0.6179, 0.0047, 0.7535], ["O", 0.7975, 0.798, 0.6675], ["O", 0.0164, 0.5187, 0.857], ["O", 0.0778, 0.7482, 0.7965], ["O", 0.7073, 0.3241, 0.6075], ["Nd", 0.4578, 0.7591, 0.7026], ["O", 0.7044, 0.0251, 0.7951], ["Ca", 0.8778, 0.4809, 0.7555], ["Nd", 0.1165, 0.1968, 0.6275], ["O", 0.1047, 0.3284, 0.8303], ["Ca", 0.6595, 0.1947, 0.9368], ["Ca", 0.648, 0.4981, 0.9347], ["O", 0.136, 0.5409, 0.7657], ["Nd", 0.0969, 0.4992, 0.9427], ["O", 0.8794, 0.1722, 0.6082], ["Ca", 0.6442, 0.0167, 0.8739], ["Nd", 0.1667, 0.9643, 0.7069], ["Nd", 0.5186, 0.2973, 0.8629], ["Ca", 0.33, 0.9929, 0.637], ["O", 0.8233, 0.4607, 0.7035], ["O", 0.676, 0.5253, 0.8473], ["O", 0.65, 0.2259, 0.7515], ["Nd", 0.2488, 0.6469, 0.6252], ["O", 0.1311, 0.8287, 0.6682], ["O", 0.8568, 0.2132, 0.9617], ["O", 0.0652, 0.5422, 0.6501], ["O", 0.1071, 0.1783, 0.9062], ["O", 0.3804, 0.1883, 0.7112], ["Nd", 0.8913, 0.0714, 0.9318], ["Ca", 0.8688, 0.0045, 0.8169], ["Nd", 0.9892, 0.822, 0.9354], ["O", 0.6523, 0.8447, 0.6077], ["O", 0.535, 0.1447, 0.6565], ["Nd", 0.6236, 0.5446, 0.7993], ["O", 0.5033, 0.2965, 0.8039], ["O", 0.2926, 0.1586, 0.8499], ["Nd", 0.6647, 0.2149, 0.8043], ["O", 0.6037, 0.8323, 0.8487], ["O", 0.5977, 0.1558, 0.8492], ["O", 0.3057, 0.6759, 0.9621], ["O", 0.2014, 0.978, 0.7537], ["Ca", 0.5321, 0.3266, 0.6304], ["Nd", 0.8665, 0.0111, 0.689], ["Nd", 0.9676, 0.8409, 0.7715], ["O", 0.5012, 0.2931, 0.9102], ["O", 0.5828, 0.6179, 0.9043], ["O", 0.8081, 0.1869, 0.9038], ["Ca", 0.25, 0.2632, 0.8102]]}, "definitions": "The barrier for holes is the channel's valence edge less the insulator's, and that for electrons is the insulator's conduction edge less the channel's. By our own rule, the glass's valence edge passes over one filled level for every 20 anions, which in oxides usually puts it 0.2 to 0.7 eV under the highest, and with nitrogen can put it further. Its conduction edge passes over up to as many empty levels that are spread over fewer than ten atoms.", "run_times": ["r²SCAN and HSE06 on the channel's crystal in our DFT code (4 atoms): 11 s on 16 vCPUs (Intel Xeon).", "melt, quench and vibrations of the glass with PET-MAD, 6 runs (94 atoms): 1,432 to 1,549 s each on 4 vCPUs (AMD EPYC).", "r²SCAN relaxation of the glass in our DFT code, 6 runs (94 atoms): 232 to 906 s each on 16 vCPUs (AMD EPYC, Intel Xeon).", "levels of the glass in our DFT code, once with HSE06 and twice with dielectric-dependent PBE0, 6 runs (94 atoms): 239 to 654 s each on 16 vCPUs (AMD EPYC, Intel Xeon).", "melt and quench of the insulator on the channel with PET-MAD, 10 runs (278 atoms): 855 to 1,534 s each on 16 vCPUs (AMD EPYC, Intel Xeon).", "r²SCAN relaxation of the stack in our DFT code, 10 runs (368 atoms): 511 to 2,092 s each on 16 vCPUs (AMD EPYC, Intel Xeon)."]}